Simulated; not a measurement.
{"formula": "V4FeNi5", "space_group": "P4/mmm", "property": "magnetocrystalline anisotropy and orbital moments", "method": {"name": "r²SCAN with spin–orbit coupling, in the projected form, by second variation, summed by tetrahedra", "program": "dft", "known_error": "On 20 ferromagnetic metals in our tests, given their measured structures and orders, it had the measured easy direction for 16 and the anisotropy constant within a factor of two for 10, but another order can reverse its sign. r²SCAN has no unique form for spins that can tilt. On 60 random magnets with small cells, in the DFT code but with smearing, older PAW data and coarser k-meshes, the spin–orbit part in its multicollinear form, which we trust less, differed from the projected form's by a median of 21%, and had the other sign for 6. In the projected form, second variation came within 10% of self-consistent runs for 56 of the 58 of those that had both."}, "notes": ["The anisotropy is for 0 K, and includes the dipolar energy. We haven't tested the orbital moments against measurements.", "The remaining notes are on the crystal's structure and ground state.", "r²SCAN puts the magnetic metals Cr, Fe and Co too low in energy beside many of their compounds, so one that has been made can seem unstable, most of all where that element is among its competing phases.", "r²SCAN can give a metal moments that are too large, or that the real one lacks, and can choose the wrong order."], "caution": "The crystal's structure or ground state is in some doubt; see the notes after the results.", "values": {"anisotropy_constant_MJ_per_m3": -0.13, "anisotropy_energy_meV_per_magnetic_atom": -0.032, "easy_plane_at_right_angles_to": "c", "direction_is_clear_of_the_k_point_error": true, "orbital_moments_μB": {"spins along c": {"V1": 0.0, "Fe": 0.051, "Ni2": 0.027}, "spins along a": {"V1": -0.004, "Fe": 0.048, "Ni2": 0.027}}}, "structure": {"cell": {"a": 2.5, "c": 18.395}, "sites": [["V", "2g", 0, 0, 0.1977], ["V", "2g", 0, 0, 0.3992], ["Fe", "1a", 0, 0, 0], ["Ni", "1d", 0.5, 0.5, 0.5], ["Ni", "2h", 0.5, 0.5, 0.0974], ["Ni", "2h", 0.5, 0.5, 0.2985]], "relaxed_in": "r²SCAN", "starting_structure": "a calculated one from the Alexandria database"}, "ground_state": {"method": "r²SCAN", "program": "dft", "energy_above_hull_meV_per_atom": 41, "magnetic_order": "antiferromagnetic", "kind_of_order_is_decided_in_this_method": false}, "notes_on_the_results": {"notes": ["In the calculated order, spins are parallel out to 14.58 Å, and opposed in all of the Ni2–Ni2 pairs at 14.81 Å and in none of the Fe–Fe pairs at 15.00 Å. An element's sites are numbered as they come in the structure. The real crystal's pattern can be another.", "Spin–orbit coupling is added to the collinear state by second variation. In r²SCAN the spin moments within atomic spheres are V1 ±0.05, Fe ±2.93, Ni2 ±0.52 μB. The magnetic atoms are taken to be those of Fe and Ni2.", "The spins lie in the plane at right angles to c. Along c they cost 0.0315 meV per magnetic atom more, so K = −0.132 MJ/m³, to within about 0.009 from the k-points and how they are summed.", "In meV per magnetic atom, the energy along a less that along c is made of +0.042 from spin–orbit coupling in second variation with smearing, −0.003 from removing the smearing and −0.071 from the dipolar fields between the atoms (without a sample's shape). Half the change in each element's spin–orbit energy is V −0.003, Fe +0.035, Ni +0.011. That splits what two elements cause together equally between them, and would add up to the first part if second order were exact.", "Orbital moments are means over a site's atoms, projected on orthogonalised (Löwdin) atomic orbitals, in second variation, and positive where parallel to the atom's spin.", "The dipolar part is summed over the spin density of the run without spin–orbit coupling. It leaves out each atom's field on itself, taking an atom to be all the points that lie nearest to it.", "In its projected form, r²SCAN sees the spin density only along the direction that is being tested, so a tilt of the spins away from that direction has no exchange field.", "The finest k-mesh has 1,800 points. The directions' energies are summed on it by tetrahedra, which have no smearing but converge more slowly with the k-mesh. The density, the spin and orbital moments and the elements' shares have a Gaussian smearing of 0.1 eV. The PAW data and the cutoff, of 561 eV, are the defaults of the DFT code.", "The remaining notes are on the crystal's structure and ground state.", "The magnetic order is undecided, since the lowest states are too close to rank with confidence."]}, "run_times": {"this_property": ["r²SCAN single point (20 atoms, 225 k-points, spin-polarised): 46 s on 8 vCPUs (AMD EPYC).", "NumPy and SciPy, dipolar sum over the spin density: 8 s on 8 vCPUs (AMD EPYC).", "r²SCAN single point with force-theorem magnetic anisotropy, continued from the converged state, 2 runs (20 atoms, 225 k-points, spin-polarised): 2.0 min and 8.7 min (1,800-point k-mesh for the non-self-consistent bands) on 8 vCPUs (AMD EPYC).", "Together these used 93 vCPU-minutes."]}}